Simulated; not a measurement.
{"formula": "Ba2Sr2Pt", "space_group": "P4/mmm", "property": "optical response and colour of a metal", "method": {"name": "r²SCAN", "program": "dft", "known_error": "In our tests on 21 metals, its reflectance near 633 nm missed the measured one by 4 percentage points in the median, but by 19 to 28 in copper, TiN and AuAl₂, and in an earlier test by 38 in VN."}, "notes": ["The spectrum is that of independent particles, without local fields or spin–orbit coupling. The free electrons' damping isn't calculated, but taken as 0.1 eV. The transitions between bands are smeared by 0.1 eV, and their lifetimes, which would smooth peaks and dips, are left out.", "A reflectance is a flat surface's at normal incidence, and the colour is that of its mirror reflection in daylight. They and ε are means over polarisations. The film is free-standing and has that mean ε, and the sunlight is AM1.5G. The sphere is far smaller than the wavelength, and a value for a range is a mean over photon energy. The dip is the lowest clear local minimum from 390 to 750 nm, and its place is only rough.", "The lowest plasmon is taken as the first energy at which ε₁ rises through zero with an ε₂ under 2, or under 5 if that zero is sharp. The strongest peak of energy loss can lie far higher."], "values": {"unscreened_plasma_energy_of_free_electrons_eV": 2.67, "polarisation_of_plasmon_and_onset": "none, as they are those of the mean ε", "lowest_plasmon_eV": 6.64, "interband_onset_eV": null, "reflectance_percent": {"450 nm": 24, "550 nm": 58, "633 nm": 66, "650 nm": 65}, "permittivity_at_633_nm": {"ε1": -8.4, "ε2": 8.1}, "dip_in_reflectance": {"wavelength_nm": 450, "reflectance_percent": 24}, "interband_ε2": {"0.5 eV": 27, "0.75 eV": 30, "1 eV": 23, "1.25 eV": 20, "1.5 eV": 16, "2 eV": 6.9, "3 eV": 5.2, "5 eV": 2.1}, "plasmonic_quality_−ε1/ε2_at_633_nm": 1.0, "colour_CIELAB": {"L*": 80, "a*": -1, "b*": 35, "C*": 35}, "sunlight_absorbed_by_an_opaque_piece_percent": 45, "daylight_through_a_10_nm_film_percent": 60, "width_of_hyperbolic_range_eV": 0.0, "absorption_of_a_small_sphere_in_water_um2_per_um3": {"400 to 700 nm": 42, "700 to 1350 nm": 8.0}, "mean_interband_ε2_from_800_to_2500_nm": 23}, "structure": {"cell": {"a": 6.301, "c": 6.142}, "sites": [["Ba", "2e", 0, 0.5, 0.5], ["Sr", "1a", 0, 0, 0], ["Sr", "1c", 0.5, 0.5, 0], ["Pt", "1b", 0, 0, 0.5]], "relaxed_in": "r²SCAN", "starting_structure": "a calculated one from the Alexandria database"}, "ground_state": {"method": "r²SCAN", "program": "dft", "energy_above_hull_meV_per_atom": 35, "magnetic_order": "none"}, "notes_on_the_results": {"notes": ["The mean ε₁ first rises through zero at 0.57 eV, but with an ε₂ of 31 that is too damped to count as a plasmon. The lowest zero that is sharp, or has little loss, is the plasmon at 6.64 eV. By axis, the lowest plasmons are: 6.70 eV (a zero at 0.54 eV is too damped) across c and 5.02 eV (a zero at 2.73 eV is too damped) along c.", "Up to 8 eV, the mean ε₂ of the transitions between bands has a local peak of 5.8 at 3.2 eV. It is already over 1 at 0.3 eV, the lowest energy that is looked at, so no onset is given. A clear window, in which it stays under 1 just above the plasmon, is looked for only where the plasmon lies under 5 eV.", "At 633 nm, depending on the polarisation, it reflects 68% across c and 63% along c, a contrast of 5 points.", "Between 0.5 and 5 eV, a small sphere of it in water absorbs with its most prominent peak at 4.20 eV, where its cross-section for each volume is 115 μm² per μm³ and ε is −2.1 + 2.6i for the polarisation that absorbs most. The sphere's plasmon needs ε₁ near −3.5 and a small ε₂.", "From 2.93 eV to 3.21 eV, ε₁ is negative for one polarisation and positive for another, and that is the widest of several such stretches. But to count as hyperbolic it has to be larger in size than ε₂ in both, and no such range is 0.05 eV wide. Within that stretch it comes nearest at 3.11 eV, where ε is 0.80 + 6.1i across c and −0.60 + 4.7i along c.", "The remaining notes are on the crystal's structure and ground state.", "Another structure of this formula, one from Alexandria in space group C2/m, lies 24 meV per atom below the crystal."]}, "run_times": {"this_property": ["r²SCAN single point with independent-particle optics (5 atoms, 250 k-points, 118 bands, k·p interpolation between the k-points): 75 s on 4 vCPUs (Intel Xeon)."]}}